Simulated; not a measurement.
{"formula": "AgBi2InS5", "space_group": "Cmc2_1", "property": "doping limits", "method": {"name": "r²SCAN supercells of the charged native defects, at one k-point, corrected for their size, and set against HSE06's band edges", "program": "VASP 6.6.1, with our DFT code for the band edges and the permittivity, and pydefect 0.10.1 for the correction", "known_error": "Where two crystals' limits differed by 0.75 eV or more, the one with the lower value had reached the higher measured carrier density in 26 of 26 p-type pairs, mostly against three oxides, and 36 of 47 n-type ones, and in wide gaps the limits can be too hopeful by 0.7 eV or more."}, "notes": ["A limit is the Fermi level at which the first of these native defects costs nothing, and says nothing of whether a dopant dissolves or is shallow.", "The remaining notes are on the crystal's structure and ground state.", "r²SCAN puts Cu's and Ag's filled d levels too high, so such a compound's gap is typically 0.6 to 1.1 eV too narrow, and can close.", "With spin–orbit coupling a gap in r²SCAN is usually too narrow, so it needn't be nearer the real one than the gap without."], "caution": "Some of these results are doubtful; see the notes after them.", "structure": {"cell": {"a": 3.923, "b": 17.691, "c": 12.714}, "sites": [["Ag", "4a", 0, 0.0124, 0], ["Bi", "4a", 0, 0.347, 0.2778], ["Bi", "4a", 0, 0.4047, 0.7338], ["In", "4a", 0, 0.2937, 0.9828], ["S", "4a", 0, 0.0033, 0.6972], ["S", "4a", 0, 0.1453, 0.924], ["S", "4a", 0, 0.2064, 0.329], ["S", "4a", 0, 0.2192, 0.6136], ["S", "4a", 0, 0.4347, 0.9328]], "relaxed_in": "r²SCAN", "starting_structure": "a calculated one from the Alexandria database"}, "values": {"host_band_gap_eV": 1.86, "p_type_limit_above_valence_band_eV": 0.49, "n_type_limit_below_conduction_band_eV": 0.6, "growth_for_these_limits": "the best for each doping"}, "ground_state": {"method": "r²SCAN", "program": "our DFT code", "energy_above_hull_meV_per_atom": 46, "magnetic_order": "none"}, "notes_on_the_results": {"notes": ["The limits are from vacancies of Ag, Bi, In and S; interstitial Ag, Bi, In and S; the antisites S on Ag, S on Bi, S on In, Ag on S, Bi on Ag, Bi on In, In on S, In on Ag, Ag on Bi, Ag on In, Bi on S and In on Bi. Of the sites of S, only three were calculated. Net charges are in brackets, with any spin. With its electrons paired, each is taken at its usual charges, or, if it has none, at growing charges of both signs, up to one that is too great for it, and beyond 4 only as far as its ions' full charges lead. Unpaired electrons are tried where one of those states has a level for them. A listed state needn't be the defect's stable one anywhere in the gap, and at a high charge may include carriers that the host traps beside it. The supercell has 54 atoms, and its images lie 10.6 Å apart. There, at one mean-value k-point, away from Γ, VASP relaxed 122 defect structures with PBEsol, and then, with r²SCAN, each defect's best at each charge that it held. A relaxation stops, often at its first step in the second functional, once it is predicted to gain under 4 meV more in the first or 8 meV in the second, and that gain is counted. One that runs out of steps may have up to 50 meV left. The size correction (after Kumagai and Oba) uses a static permittivity of 16 to 84 by axis.", "Aligned by the mean electrostatic potential, HSE06's valence-band top lies 0.47 eV below r²SCAN's, and its conduction-band bottom 0.09 eV above r²SCAN's, whose gap is 1.30 eV with the supercell's settings. These values leave out spin–orbit coupling, which narrows the ground state's gap by 0.33 eV. The chemical potentials are bounded by the crystal's competing phases, calculated in our DFT code with r²SCAN at 0 K. Any lower form of its own formula is ignored. These energies put the crystal 46 meV per atom above its competing phases of other formulas, so it is taken as level with them, which narrows the chemical potentials' range or fixes them.", "p-type limit: 0.49 eV, counted from the valence-band top into the gap. With the Fermi level there, In on Ag (2+) costs nothing. This is with chemical potentials, counted from the elements at 0 K, of −0.24 eV for Ag, −1.07 eV for Bi, −2.06 eV for In and 0.00 eV for S, in equilibrium with elemental S, solid Bi₂S₃ from the Materials Project, solid AgInS₂ from the Materials Project and solid AgBi₃S₅ from the Materials Project.", "In that growth, with the Fermi level at the valence-band top, the formation energies, in the order in which the donors would pin it, are −0.99 eV for In on Ag (2+), −0.43 eV for Bi on Ag (2+), −0.19 eV for the S vacancy (2+), −0.12 eV for interstitial Bi (3+), −0.04 eV for S on Ag (3+), 0.05 eV for Ag on S (3+), 0.05 eV for interstitial In (3+), 0.16 eV for interstitial Ag (+), 0.84 eV for In on S (3+), 0.29 eV for S on Bi (+), 0.62 eV for S on Ag (2+, spin 1/2), 1.12 eV for Ag on S (2+, spin 1/2), 0.77 eV for S on In (+), 0.78 eV for S on Ag (+), 0.82 eV for In on Ag (+, spin 1/2), 1.87 eV for In on S (2+, spin 1/2), 0.96 eV for the S vacancy (+, spin 1/2), 1.22 eV for Bi on Ag (+, spin 1/2), 1.27 eV for Ag on S (+), 1.71 eV for interstitial In (+) and 2.88 eV for In on S (+). In on Ag (2+) has 4 S at 2.47 to 2.53 Å, where Ag had 4 S at 2.54 Å, and lies 0.3 Å off the site.", "n-type limit: 0.60 eV, counted from the conduction-band bottom into the gap. With the Fermi level there, Ag on In (2−) costs nothing. This is with chemical potentials, counted from the elements at 0 K, of 0.00 eV for Ag, −0.04 eV for Bi, −0.93 eV for In and −0.69 eV for S, in equilibrium with elemental Ag, solid Bi₂S₃ from the Materials Project, solid AgInS₂ from the Materials Project and solid AgIn₅S₈ from the Materials Project.", "In that growth, with the Fermi level at the conduction-band bottom, the formation energies, in the order in which the acceptors would pin it, are −1.21 eV for Ag on In (2−), −1.57 eV for the In vacancy (3−), −1.25 eV for the Bi vacancy (3−), −0.73 eV for Ag on Bi (2−), −0.34 eV for the Ag vacancy (−), −0.46 eV for In on Bi (2−), −0.30 eV for the In vacancy (2−, spin 1/2), −0.14 eV for the S vacancy (2−), −0.01 eV for Bi on S (−), 0.20 eV for Ag on S (3−), 0.79 eV for In on S (3−), 0.28 eV for In on Bi (−, spin 1/2), 0.74 eV for Ag on S (2−, spin 1/2), 0.42 eV for the S vacancy (−, spin 1/2), 1.14 eV for interstitial S (2−), 1.30 eV for In on S (2−, spin 1/2), 1.30 eV for Ag on S (−) and 1.67 eV for In on S (−). Ag on In (2−) has 6 S at 2.62 to 3.00 Å, where In had 6 S at 2.57 to 2.77 Å.", "Interstitial Bi (5+), interstitial Bi (4+), interstitial In (2+), S on In (3+), S on In (2+), Bi on Ag (4+), Bi on Ag (3+), Bi on In (2+), Bi on In (+), In on S (5+), In on S (4+) and Ag on In (−) are left out, since each doesn't hold that charge here, and takes electrons from the valence band or from distant atoms. Interstitial S (−) is left out, since it doesn't hold that charge here, and gives electrons to the conduction band or to distant atoms. Whether a defect holds a charge was tested only in PBEsol or r²SCAN, so a state that is left out might be held with the Fermi level between r²SCAN's band edge and HSE06's. A hole or an electron in a wide orbital that is made of a band's own states is taken to move with that band's edge from r²SCAN to HSE06. The formation energies above include that change, which is 0.09 eV for Bi on Ag (+, spin 1/2) and 0.09 eV for In on Ag (+, spin 1/2)."]}, "run_times": {"this_property": ["Our DFT code, r²SCAN single point (18 atoms, 24 k-points): 15 s on 4 vCPUs (AMD EPYC).", "Our DFT code, HSE06 single point with band energies (18 atoms, 60 k-points, bands at 3 k-points): 4.1 min on 32 vCPUs (Intel Xeon).", "Our DFT code, r²SCAN single point with band energies (18 atoms, 81 k-points, bands at 4 k-points): 27 s on 4 vCPUs (AMD EPYC).", "Our DFT code, r²SCAN DFPT Γ-point phonons, permittivity and Born charges with their ground state (18 atoms, 81 k-points, further k-points of its own for the field's response): 2.9 min on 16 vCPUs (AMD EPYC).", "Our DFT code, r²SCAN DFPT Γ-point phonons with their ground state (18 atoms, 240 k-points): 4.5 min on 16 vCPUs (AMD EPYC).", "pydefect, finite-size charge corrections, 162 runs: 2 to 3 s each on 4 vCPUs, summing to 6.9 min.", "Its runs, timed or not, include those on the perfect crystal, and any on an element, but not those behind its hull of competing phases."]}}